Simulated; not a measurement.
{"formula": "Ag2CuPdF6", "space_group": "P2_1/c", "property": "refractive index and optical absorption", "method": {"name": "r²SCAN by independent particles, moved to HSE06's gap, without excitons, local fields, phonons or spin–orbit coupling", "program": "dft", "known_error": "We have no test on magnets, and in our tests on 54 other crystals with direct gaps over 1.2 eV, it missed the refractive index measured below the gap by 3% on average."}, "notes": ["The onsets share the error of HSE06's gap. In our tests on 44 magnetic insulators of 3d metals, HSE06 missed the measured gap, mostly an edge of absorption, by 0.7 eV on average, and was usually too wide.", "Coordinates of k are in the reciprocal axes of the conventional cell.", "The remaining notes are on the crystal's structure and ground state.", "r²SCAN can choose the wrong magnetic order, or give one to a crystal that really has none."], "caution": "Some of these results are doubtful; see the notes after them.", "values": {"refractive_index_at_long_wavelengths": 1.83, "electronic_permittivity": 3.37, "refractive_index_at_589_nm": 1.9, "refractive_index_at_589_nm_by_polarisation": {"at 49° from c": 1.88, "along b": 1.91, "at 17° from a": 1.92}, "birefringence_at_long_wavelengths": 0.036, "birefringence_at_589_nm": 0.044, "abbe_number": 14, "onset_of_direct_absorption_at_1_per_μm_eV": 3.48, "onset_above_band_gap_eV": 0.07, "onset_of_direct_absorption_at_10_per_μm_eV": 3.6, "direct_absorption_at_589_nm_per_μm": 0, "efficiency_of_an_ideal_solar_cell_0.5_μm_thick_by_direct_absorption_percent": 1.3}, "structure": {"cell": {"a": 5.568, "b": 5.579, "c": 10.055, "beta": 122.38}, "sites": [["Ag", "4e", 0.2358, 0.0446, 0.7484], ["Cu", "2a", 0, 0, 0], ["Pd", "2d", 0.5, 0, 0.5], ["F", "4e", 0.1367, 0.2158, 0.4536], ["F", "4e", 0.2301, 0.6889, 0.45], ["F", "4e", 0.3451, 0.025, 0.2536]], "relaxed_in": "r²SCAN", "starting_structure": "a calculated one from the Alexandria database"}, "ground_state": {"method": "r²SCAN", "program": "dft", "energy_above_hull_meV_per_atom": 9, "magnetic_order": "antiferromagnetic"}, "notes_on_the_results": {"notes": ["Every transition is moved up by 2.28 eV, which makes the least direct gap 3.48 eV, as in HSE06. The band gap in HSE06 is 3.42 eV, and without phonons nothing is absorbed between the two.", "The transition across r²SCAN's least direct gap, at the zone-boundary point k = (0, 0.5, 0), is weak: its Kane energy 2|p|²/m is 0.14 eV, as a mean over polarisations. No transition at that point up to 3.0 eV higher has a mean Kane energy of 1 eV.", "Some polarisation reaches 1 per μm at 3.48 eV, and at 3.77 eV all of them do, a spread of 0.28 eV. The first polarisation lies along a and the last nearly perpendicular to the ab plane, 87° apart.", "Up to 10 eV, the mean ε₂, smoothed by 0.1 eV, has peaks of 4.7 at 4.2 eV, 1.7 at 5.6 eV and 1.9 at 7.9 eV.", "The shift exceeds the gap that it corrects, so the strength of the absorption near the edge is uncertain. Where that absorption is strong, the index is uncertain too, even at long wavelengths. In a magnet one shift for all transitions is crude, and those within an ion's own shell, which colour many such crystals, are missing.", "The remaining notes are on the crystal's structure and ground state.", "Started from a learned potential's guess instead, DFT relaxes the crystal into another form, with space group P2_1/c and 13.35 Å³ per atom, which is 4 meV per atom lower.", "Without a U, the gap in r²SCAN of a compound with moments on an open d shell can be several times too narrow."]}, "run_times": {"this_property": ["HSE06 single point with band energies (20 atoms, 24 k-points, bands at 7 k-points, spin-polarised): 57 s on 16 vCPUs (AMD EPYC).", "r²SCAN single point with independent-particle optics (20 atoms, 150 k-points, 75-point k-mesh for the optics, 185 bands, k·p interpolation between the k-points, spin-polarised): 72 s on 16 vCPUs (AMD EPYC).", "r²SCAN single point with independent-particle optics (20 atoms, 150 k-points, 1 k-point for the optics, 36 empty bands, spin-polarised): 79 s on 16 vCPUs (AMD EPYC).", "Together these used 55 vCPU-minutes."]}}